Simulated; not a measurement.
{"formula": "YMgZn4", "space_group": "P6/mmm", "property": "orbital make-up of the electronic states", "method": {"name": "r²SCAN, with Löwdin's projections of the states", "program": "our DFT code", "known_error": "In our tests on 61 crystals, our DFT code and VASP agreed within 0.05 eV on a centre and 1 point on a share nine times in ten, but another choice of orbitals often changes a share by 10 to 60% of itself, and typically moves a centre by 0.1 eV, or by 0.3 for an early metal's d and 0.7 for a metal's p."}, "notes": ["Our DFT code projects the states on free atoms' orbitals, made orthogonal by Löwdin's method, and our own script averages over energy, so counts and shares are approximate.", "A shell's centre is the mean energy of the middle 80% of its filled states, over all its element's atoms, and its marks are the means around their 10% and 90% points. Its count includes its share of the bonds, so a formally empty shell has one too.", "In our tests against measurement (in arXiv:1505.05245 and arXiv:2007.11150), r²SCAN put the d states of Zn and Cd 1.6 to 3.2 eV too high.", "Energies are from the Fermi level, and states are counted down to −17 eV. A shell may have gaps between its marks, so its centre is a mean and needn't be a level. Weight in a distant band can pull a mark far out, and the centre too.", "Densities of states are of both spins, and are converged to about 5%, except beside narrow peaks and in dips. Those at the Fermi level are averaged over about 0.1 eV, so beside a steep edge they take in its tail.", "The d shell of Y is wide enough to take in part of the neighbours' states, so its weight in the filled states and at the Fermi level can be too high."], "caution": "Some of these results are doubtful; see the notes after them.", "values": {"filled_shells": {"Y 4d": {"electrons_per_atom": 2.8, "centre_eV": -1.77, "lower_mark_eV": -5.5, "upper_mark_eV": -0.2}, "Zn 3d": {"electrons_per_atom": 10.0, "centre_eV": -7.42, "lower_mark_eV": -7.9, "upper_mark_eV": -6.9}}, "states_at_the_fermi_level_per_eV_per_atom": 0.48, "mean_states_per_eV_per_atom_in_ranges_from_the_fermi_level": {"−1.5 to 0 eV": 0.46, "−0.3 to 0 eV": 0.53, "0 to 0.3 eV": 0.42, "0 to 1.5 eV": 0.33}, "shares_at_the_fermi_level_percent": {"Y 4d": 50, "Zn 3d": 1, "the rest": 49}, "states_at_the_fermi_level_per_eV_per_atom_of_its_element": {"Y 4d": 1.43, "Zn 3d": 0.01}}, "structure": {"cell": {"a": 4.299, "c": 6.817}, "sites": [["Y", "1a", 0, 0, 0], ["Mg", "1b", 0, 0, 0.5], ["Zn", "4h", "1/3", "2/3", 0.2833]], "relaxed_in": "r²SCAN", "starting_structure": "a calculated one from the Alexandria database"}, "ground_state": {"method": "r²SCAN", "program": "our DFT code", "energy_above_hull_meV_per_atom": 0, "magnetic_order": "none"}, "notes_on_the_results": {"notes": ["Within 1.5 eV of the Fermi level the density of states, per eV and atom and averaged over about 0.1 eV, is highest (0.53) at −0.15 eV. It stays above half of that from −1.93 to +1.28 eV, which reaches beyond those 1.5 eV. Within 1.5 eV of the Fermi level it is lowest (0.16) at the upper end of that range.", "The rest of the states lies in shells that aren't named, such as most elements' outer s, or in no orbital, as between the atoms. At the Fermi level it is so large that the named shells are a poor description. Most metals' empty p shells aren't projected on, so their neighbours' counts and shares take in part of that weight."]}, "run_times": {"this_property": ["Our DFT code, r²SCAN single point with density of states (6 atoms, 500 k-points, 3,240-point k-mesh for the density of states): 22 s on 4 vCPUs (AMD EPYC)."]}}